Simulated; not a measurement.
{"formula": "Ca2TiO4", "space_group": "Fddd", "property": "Seebeck coefficient against doping and temperature", "of": {"carriers": "holes"}, "method": {"name": "Boltzmann equation at a constant relaxation time, on r²SCAN's bands with spin–orbit coupling", "program": "The DFT code and BoltzTraP2 26.3.1", "known_error": "In our only tests with gaps over 1 eV in r²SCAN, on three oxides and TiCoSb, whose gaps reach 2.2 eV, it fell short of all 14 measured coefficients, typically by a third."}, "notes": ["BoltzTraP2 interpolated the bands from 161 k-points that symmetry leaves distinct, and misses further points near the edges by about 1 meV.", "Each mass is that of one parabolic band with as many holes and the same conductivity or Seebeck coefficient.", "The values without an axis are for grains of all orientations side by side.", "While one sign of carrier conducts, the coefficient depends on how the relaxation time changes with energy, and not on its length. The second set of values has scattering in proportion to the density of states, which in doped crystals missed measurements by more, nearly always falling short, and sometimes had the wrong sign.", "Doping only moves the Fermi level in the static crystal's bands, which is crude at 10²¹ per cm³. Phonon drag and polarons are left out, and whether the crystal can be so doped or so heated isn't calculated.", "The remaining notes are on the crystal's structure and ground state.", "In a wide-gap oxide of Ti, V, Nb, Ta, Mo or W, the gap in r²SCAN is typically 0 to 15% below the measured edge of absorption, by our tests."], "caution": "Some of these results are doubtful; see the notes after them.", "values": {"net_doping_per_cm3": [1e+18, 1e+19, 1e+20, 1e+21], "seebeck_coefficient_microvolt_per_K": {"300 K": [719, 522, 328, 153], "600 K": [794, 596, 398, 202], "900 K": [830, 631, 433, 235]}, "seebeck_coefficient_with_scattering_by_density_of_states_microvolt_per_K": {"300 K": [616, 419, 227, 86], "600 K": [740, 542, 346, 164], "900 K": [794, 595, 398, 205]}, "seebeck_coefficient_by_axis_microvolt_per_K": {"a": {"300 K": [721, 523, 329, 152], "600 K": [795, 597, 399, 203], "900 K": [833, 635, 437, 239]}, "b": {"300 K": [722, 524, 330, 155], "600 K": [798, 600, 402, 206], "900 K": [832, 634, 436, 238]}, "c": {"300 K": [715, 517, 324, 152], "600 K": [790, 592, 394, 197], "900 K": [822, 624, 426, 227]}}, "conductivity_over_relaxation_time_1e18_per_ohm_m_s": {"300 K": [0.0086, 0.086, 0.84, 7.2], "600 K": [0.0059, 0.059, 0.58, 5.3], "900 K": [0.0045, 0.045, 0.44, 4.2]}, "conductivity_over_relaxation_time_by_axis_1e18_per_ohm_m_s": {"a": {"300 K": [0.01, 0.1, 1.0, 8.7], "600 K": [0.007, 0.07, 0.69, 6.4], "900 K": [0.0054, 0.054, 0.54, 5.0]}, "b": {"300 K": [0.0068, 0.068, 0.66, 5.7], "600 K": [0.0048, 0.048, 0.47, 4.4], "900 K": [0.0037, 0.037, 0.37, 3.5]}, "c": {"300 K": [0.0087, 0.087, 0.85, 7.1], "600 K": [0.0058, 0.058, 0.57, 5.2], "900 K": [0.0043, 0.043, 0.42, 4.0]}}, "fermi_level_below_the_valence_band_top_eV": {"300 K": [-0.15, -0.09, -0.03, 0.05], "600 K": [-0.36, -0.25, -0.13, 0.0], "900 K": [-0.6, -0.42, -0.24, -0.05]}, "conductivity_mass_in_electron_masses": {"300 K": [3.3, 3.3, 3.4, 3.9], "600 K": [4.8, 4.8, 4.9, 5.3], "900 K": [6.3, 6.3, 6.4, 6.8]}, "seebeck_mass_in_electron_masses": {"300 K": [5.8, 5.8, 5.9, 6.3], "600 K": [5.1, 5.1, 5.1, 4.9], "900 K": [4.5, 4.5, 4.5, 4.3]}, "highest_power_factor_over_relaxation_time_1e10_W_per_m_K2_s": {"300 K": 17, "600 K": 22, "900 K": 23}, "doping_at_that_power_factor_per_cm3": {"300 K": 9e+20, "600 K": 1e+21, "900 K": 1e+21}, "seebeck_coefficient_at_that_power_factor_microvolt_per_K": {"300 K": 164, "600 K": 202, "900 K": 235}, "gap_of_these_bands_eV": 4.21}, "structure": {"origin_choice": 2, "cell": {"a": 6.374, "b": 10.242, "c": 12.304}, "sites": [["Ca", "16f", 0.125, 0.4365, 0.125], ["Ti", "8a", 0.125, 0.125, 0.125], ["O", "32h", 0.0361, 0.2596, 0.4498]], "relaxed_in": "r²SCAN", "starting_structure": "a calculated one from the Alexandria database"}, "ground_state": {"method": "r²SCAN", "program": "dft", "energy_above_hull_meV_per_atom": 47, "magnetic_order": "none"}, "notes_on_the_results": {"notes": ["The bands have a gap of 4.21 eV, against a gap of 4.21 eV without spin–orbit coupling.", "Within 0.3 eV of their top, the valence bands have maxima at a point near k = (0, 0.56, 0) (2 valleys) and at a point near k = (0.63, 0.01, 0.01) (2 valleys, 0.04 eV lower). Here k is in the reciprocal axes of the conventional cell. Valleys with a barrier of under 15 meV between them count as one.", "The highest power factor is sought among the dopings of 10¹⁷ to 10²¹ per cm³ that give the coefficient the carriers' own sign, and leave the Fermi level within 0.5 eV of the gap. At 600 and 900 K it is still rising at one of those limits.", "The remaining notes are on the crystal's structure and ground state.", "The crystal lies 47 meV per atom above another structure of this formula, one built by analogy with a form of Ca₂GeO₄, in space group Pnma."]}, "run_times": {"this_property": ["r²SCAN+SOC single point with band energies, 3 runs (14 atoms, 45 k-points): from 11 s (bands at 21 k-points) to 32 s (bands at 134 k-points) on 16 vCPUs (AMD EPYC), summing to 59 s.", "BoltzTraP2, band interpolation and Boltzmann transport (14 atoms, 14 bands, 161 irreducible k-points): 8 s on 4 vCPUs (AMD EPYC).", "BoltzTraP2, band interpolation and search for valleys (14 atoms, 14 bands, 161 irreducible k-points): 3 s on 4 vCPUs (AMD EPYC).", "Together these used 16 vCPU-minutes."]}}